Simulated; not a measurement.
{"formula": "In2AlSb3", "space_group": "I-4m2", "property": "a calculation that gave no result", "of": {"calculation": "a search for hops in a learned potential", "settings": {"ion": "Sb", "by": "interstitial"}}, "method": {"name": "a search for hops in a learned potential, for the crystal as relaxed in r²SCAN+rVV10", "program": "UPET 0.3.1, and the DFT code"}, "notes": ["The remaining notes are on the crystal's structure and ground state.", "Without spin–orbit coupling, a narrow gap in r²SCAN+rVV10 of a compound of Sb, Te, Hg or Tl can be too wide as well as too narrow.", "With spin–orbit coupling a gap in r²SCAN+rVV10 is usually too narrow, so it needn't be nearer the real one than the gap without."], "structure": {"cell": {"a": 4.519, "c": 19.214}, "sites": [["In", "4e", 0, 0, 0.3365], ["Al", "2a", 0, 0, 0], ["Sb", "2c", 0, 0.5, 0.25], ["Sb", "4f", 0, 0.5, 0.5762]], "relaxed_in": "r²SCAN+rVV10", "starting_structure": "a calculated one, made by putting other elements into a structure from the Materials Project or the Crystallography Open Database and relaxing it with the learned potential PET-OMat"}, "ground_state": {"method": "r²SCAN+rVV10", "program": "dft", "energy_above_hull_meV_per_atom": 8, "magnetic_order": "none"}, "notes_on_the_results": {"notes": ["No barrier is given for interstitial Sb, since the learned potential PET-MAD lets the extra Sb bond to another, as a neutral atom would and an ion wouldn't, so it may have missed the ion's own hops. So DFT had no sound path to calculate. The search ran in the learned potential PET-MAD, in a supercell of 54 atoms that repeats every 13.6 Å, with the crystal's lattice held. The interstitial and its saddles were then relaxed again in a cell of 324 atoms (23.5 Å), whose energies are given. The potential has no notion of charge. The interstitial can rest in several forms. The lowest turned up only along one of the paths, and is a pair of Sb atoms 2.77 Å apart that share one Sb2 site. Form A, which is 0.10 eV higher, is at (0.19, 0.40, 0.44), with 1 Al at 2.54 Å and 2 Sb at 2.74 to 2.94 Å. Form B, which is 0.31 eV higher, is a pair of Sb atoms 2.80 Å apart that share one Sb1 site. Form C, which is 0.24 eV higher, is a pair of Sb atoms 2.78 Å apart that share one Sb2 site. Form D, which is 0.23 eV higher, is at (0.50, 0.20, 0.24), with 1 In at 2.70 Å and 2 Sb at 2.81 Å. Energies are counted from the interstitial's lowest form. The interstitial's lowest hops are one from form D to form D, of 1.37 Å, with its saddle at 0.37 eV; one from form A to form A, in which 2 atoms move together, by 2.28 and 2.28 Å, at 0.38 eV; one from form D to form D, of 1.85 Å in the ab plane, at 0.40 eV; one from form A to form C, in which 2 atoms move together, by 1.99 and 1.69 Å, at 0.46 eV; one from form A to form C, in which 2 atoms move together, by 1.71 and 1.69 Å, at 0.46 eV. Of 40 candidate hops, 33 were followed to a saddle, and 8 of those proved to be several hops in a row. The search dropped 2 of the 40 beforehand, for lying over about 5 eV halfway or for sliding to another resting place. As the potential relaxes them, without DFT, the hops that it followed to a saddle cross the crystal in the ab plane at 0.46 eV. That figure doesn't count as a value. Every barrier, place, length and energy here, but the perfect crystal's, comes from structures that the learned potential relaxed and DFT didn't. In the supercell the potential has 0.46 eV for the saddle that limits its own easiest path, and on the same structures, with no atom moved, a second potential, PET-OMat, has 0.29 eV."]}, "run_times": {"this_calculation": ["The learned potential PET-MAD, relaxations and nudged elastic bands for an interstitial's hops, then single points of the smaller cell in PET-OMat (55 atoms, at least 33 paths, minima and saddles relaxed again with 325 atoms): 2.5 h on 16 vCPUs (AMD EPYC)."]}}